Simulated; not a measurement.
{"formula": "K2Fe3(P2O7)2·2H2O", "space_group": "P2_1/c", "property": "refractive index and optical absorption", "method": {"name": "r²SCAN+U by independent particles, moved to HSE06's gap, without excitons, local fields, phonons or spin–orbit coupling", "program": "dft", "known_error": "We have no test on magnets, and in our tests on 54 other crystals with direct gaps over 1.2 eV, it missed the refractive index measured below the gap by 3% on average."}, "notes": ["In a magnet one shift for all transitions is crude, and those within an ion's own shell, which colour many such crystals, are missing.", "The onsets share the error of HSE06's gap. In our tests on 44 magnetic insulators of 3d metals, HSE06 missed the measured gap, mostly an edge of absorption, by 0.7 eV on average, and was usually too wide.", "The remaining notes are on the crystal's structure and ground state.", "In our tests on oxides, the gap in r²SCAN with a U missed measured ones by 0.5 eV on average, and was about as often too wide as too narrow.", "r²SCAN+U can choose the wrong magnetic order, or give one to a crystal that really has none."], "caution": "Some of these results are doubtful; see the notes after them.", "values": {"refractive_index_at_long_wavelengths": 1.62, "electronic_permittivity": 2.61, "refractive_index_at_589_nm": 1.63, "refractive_index_at_589_nm_by_polarisation": {"along b": 1.62, "nearly perpendicular to the ab plane": 1.63, "at 4° from a": 1.64}, "birefringence_at_long_wavelengths": 0.013, "birefringence_at_589_nm": 0.013, "abbe_number": 62, "onset_of_direct_absorption_at_1_per_μm_eV": 5.48, "onset_above_band_gap_eV": 1.61, "onset_of_direct_absorption_at_10_per_μm_eV": 7.18, "direct_absorption_at_589_nm_per_μm": 0, "efficiency_of_an_ideal_solar_cell_0.5_μm_thick_by_direct_absorption_percent": 0.0}, "structure": {"cell": {"a": 9.095, "b": 8.207, "c": 9.347, "beta": 97.94}, "sites": [["K", "4e", 0.4229, 0.2285, 0.0192], ["Fe", "2a", 0, 0, 0], ["Fe", "4e", 0.1388, 0.6427, 0.9981], ["H", "4e", 0.2193, 0.0362, 0.7298], ["H", "4e", 0.3806, 0.5045, 0.2078], ["P", "4e", 0.0988, 0.1988, 0.2896], ["P", "4e", 0.3041, 0.5638, 0.7319], ["O", "4e", 0.0078, 0.2039, 0.1404], ["O", "4e", 0.0353, 0.079, 0.389], ["O", "4e", 0.1344, 0.1366, 0.8601], ["O", "4e", 0.1848, 0.6254, 0.6128], ["O", "4e", 0.2596, 0.1261, 0.2636], ["O", "4e", 0.2798, 0.4952, 0.1547], ["O", "4e", 0.3053, 0.6526, 0.8747], ["O", "4e", 0.4553, 0.5493, 0.6849]], "relaxed_in": "r²SCAN+U (U = 2.5 eV on Fe)", "starting_structure": "a measured one from the Crystallography Open Database"}, "ground_state": {"method": "r²SCAN+U", "program": "dft", "energy_above_hull_meV_per_atom": 0, "magnetic_order": "antiferromagnetic"}, "notes_on_the_results": {"notes": ["Every transition is moved up by 0.65 eV, which makes the least direct gap 3.88 eV, as in HSE06. That is also its band gap.", "The transition across r²SCAN+U's least direct gap, at Γ, is forbidden or nearly so: its Kane energy 2|p|²/m is under 0.01 eV. No transition at that point up to 3.0 eV higher has a mean Kane energy of 1 eV.", "Direct absorption that is under 1 per μm, but can still matter in a thick piece, begins at the least direct gap of 3.88 eV.", "Some polarisation reaches 1 per μm at 4.59 eV, but from 4.68 to 5.06 eV none does, and only at 6.18 eV do they all. The first polarisation lies along b and the last at 12° from a, 90° apart. In between, the strongest absorption falls back to 0.06 per μm, at 5.00 eV.", "A weaker band lies below the main absorption, and the onset at 1 per μm may be either's."]}, "run_times": {"this_property": ["HSE06 single point with band energies (58 atoms, 8 k-points, bands at 4 k-points, spin-polarised): 1.7 min on 32 vCPUs (AMD EPYC).", "r²SCAN+U single point with independent-particle optics (58 atoms, 54 k-points, 372 bands, k·p interpolation between the k-points, spin-polarised): 3.2 min on 16 vCPUs (AMD EPYC).", "r²SCAN+U single point with independent-particle optics (58 atoms, 54 k-points, 1 k-point for the optics, 116 empty bands, spin-polarised): 7.7 min on 16 vCPUs (AMD EPYC).", "Together these used 3.8 vCPU-hours."]}}